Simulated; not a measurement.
{"formula": "BaBi2B4O10", "space_group": "P2_1/c", "property": "point defect", "of": {"defect": "Ba vacancy"}, "method": {"name": "DD-RSH-CAM supercell at one k-point, with the atoms held where r²SCAN left them after a search in PBEsol, and corrected for its size", "program": "VASP 6.6.1, with our DFT code for the band gap and the permittivities, and pydefect 0.10.1 for the correction"}, "notes": ["Charges from +4 to −2 were calculated, in a supercell of 136 atoms whose images lie 12.0 Å apart. There, at one mean-value k-point, away from Γ, VASP relaxed 70 defect structures with PBEsol, and then, with r²SCAN, the best at each charge that the defect held. A relaxation stops, often at its first step in the second functional, once it is predicted to gain under 4 meV more in the first or 8 meV in the second, and that gain is counted. One that runs out of steps may have up to 50 meV left. The size correction (after Kumagai and Oba) uses a static permittivity of 11.1 to 16.0 by axis.", "VASP then ran DD-RSH-CAM on six of the defect's structures and on the perfect cell, with the atoms held. Those are the states that were stable in r²SCAN or might become so, and the hybrid hasn't tested any other charge. The valence-band top is the perfect cell's highest level, moved by r²SCAN's step from its k-point to the true top, and the gap of 5.9 eV is DD-RSH-CAM's by our DFT code. These values leave out spin–orbit coupling, which narrows the ground state's gap by 0.41 eV. DD-RSH-CAM's share of exact exchange falls from 100% at short range to 26% at long range, which is the inverse of the crystal's electronic permittivity, and is half way between at 0.3 Å.", "Each charge's spin was chosen at a k-point that splits degenerate levels, and in PBEsol unless another came close there, so a higher one may be the true one. Only the nearest neighbours are listed, so longer bonds may be left out.", "In our tests on nine oxides of Zn, Cd or main-group metals, DD-RSH-CAM's gap was always wider than the measured one, by 0.7 eV on average. So this gap may be too wide, and levels may lie nearer one edge or both than is given.", "The remaining notes are on the crystal's structure and ground state.", "With spin–orbit coupling a gap in r²SCAN is usually too narrow, so it needn't be nearer the real one than the gap without."], "caution": "Some of these results are doubtful; see the notes after them.", "values": {"host_band_gap_eV": 5.88, "stable_charges": null, "transition_levels": [{"charges": "+4/+2", "above_valence_band_eV": null, "below_conduction_band_eV": null}, {"charges": "+2/-2", "above_valence_band_eV": 1.7, "below_conduction_band_eV": 4.18}]}, "structure": {"cell": {"a": 10.173, "b": 6.392, "c": 12.491, "beta": 102.99}, "sites": [["Ba", "4e", 0.1276, 0.0936, 0.3765], ["Bi", "4e", 0.273, 0.6493, 0.6283], ["Bi", "4e", 0.4834, 0.178, 0.6169], ["B", "4e", 0.0063, 0.1094, 0.1048], ["B", "4e", 0.1971, 0.1292, 0.659], ["B", "4e", 0.2166, 0.5842, 0.3276], ["B", "4e", 0.3879, 0.2049, 0.8297], ["O", "4e", 0.0556, 0.5818, 0.6374], ["O", "4e", 0.0889, 0.2353, 0.5766], ["O", "4e", 0.1264, 0.6641, 0.3996], ["O", "4e", 0.1323, 0.0083, 0.73], ["O", "4e", 0.2733, 0.5024, 0.0966], ["O", "4e", 0.2874, 0.7272, 0.7982], ["O", "4e", 0.2889, 0.2124, 0.2257], ["O", "4e", 0.313, 0.0653, 0.8885], ["O", "4e", 0.4385, 0.124, 0.4054], ["O", "4e", 0.4959, 0.0965, 0.7901]], "relaxed_in": "r²SCAN", "starting_structure": "a calculated one from the Materials Project"}, "ground_state": {"method": "r²SCAN", "program": "our DFT code", "energy_above_hull_meV_per_atom": 0, "magnetic_order": "none"}, "notes_on_the_results": {"notes": ["As the Fermi level rises through the gap, the defect's charge seems to go from +4 to +2, then −2. (+4/+2) isn't settled: at a charge of +3, its electron might trap itself in so polar a crystal, and no distortion that would trap it was calculated. Whatever that state's energy, the charges +4 and +2 cross 0.57 eV above the valence-band top and 5.31 eV below the conduction-band bottom. The charge of +2 may not be stable at all, since the state at a charge of +3 may lie lower. (+2/−2) lies 1.70 eV above the valence-band top and 4.18 eV below the conduction-band bottom. It takes more than one electron at once (negative U), and there the charge +1 lies 0.15 eV higher, 0 lies 0.19 eV higher and −1 lies 0.03 eV higher.", "Counting from the valence-band top, the study from r²SCAN's energies, in HSE06's gap of 4.7 eV, has (+4/+2) unsettled at 0.17 eV; (+2/−1) unsettled at 0.54 eV; (−1/−2) at 1.30 eV. That puts (−1/−2) 3.40 eV below HSE06's conduction-band bottom. That study's energy at a charge of −1 isn't plain r²SCAN's, whose self-interaction tends to spread a carrier. The trapped hole's energy is taken from its orbital, as calculated in the same structure without that carrier.", "At a charge of −2, its 12 nearest O (at first 2.76 to 3.19 Å away) move about 0.05 Å outwards, and its 3 nearest B (at first 3.12 to 3.36 Å away) move by under 0.05 Å on average. At a charge of +2, with two unpaired electrons and 99% of the atoms' spin on two O, one O atom nearby moves 2.5 Å, into the empty site, and then has 1 O at 1.22 Å, while one other O atom moves 1.9 Å towards the site. At a charge of +4, one O atom nearby moves 3.2 Å, into the empty site, and then has 2 O at 1.27 to 1.52 Å, while 2 other O atoms move 1.8 to 1.9 Å.", "At a charge of +2, DD-RSH-CAM leaves a force of 2.8 eV/Å, net of any in the perfect cell, on an atom, so that state might gain up to some tenths of an eV by relaxing. With self-interaction taken out, the study in r²SCAN traps a hole 1.30 eV from the valence-band top, at a charge of −1. Methods can differ by half an eV or more on such a carrier, even on one structure.", "At a charge of +4 at least one starting structure didn't settle, or rearranged the whole cell, and is left out. At a charge of 0 or above, the vacancy's holes can bond the anions around it in many ways. So further starting structures brought those anions together, or moved one towards the empty site. The most promising new structures, if any, were also relaxed in r²SCAN, and count where it finds them clearly lower. A still lower one isn't ruled out.", "The study in r²SCAN has these doubts, which the hybrid hasn't tested. With the Fermi level at the valence-band top, Bi on Ba's site and a distant vacancy of Bi together cost 0.6 eV less, so there this vacancy may turn into such a pair.", "The remaining notes are on the crystal's structure and ground state.", "The ground state's band edges weren't searched for again with spin–orbit coupling, so its gap with that may be too wide.", "Without spin–orbit coupling, a wide gap in r²SCAN of an oxide of Bi is typically within about 10% of the measured edge of absorption."], "on_the_method": {"known_error": "This sort of defect wasn't checked systematically, but donors' levels deeper than 0.1 eV were 0.4 eV from measured ones on average, and anion vacancies' 0.2 eV."}}, "run_times": {"this_property": ["Our DFT code, r²SCAN DFPT permittivity and Born charges with their ground state (68 atoms, 18 k-points, further k-points of its own for the field's response): 6 s on one H100 GPU.", "Our DFT code, RPA@r²SCAN dielectric matrix at one q-point with its ground state (68 atoms, 2 k-points, 3,302 empty bands, 100 eV screening cutoff): 6.2 min on 16 vCPUs (AMD EPYC).", "Our DFT code, DD-RSH-CAM single point (68 atoms, 12 k-points): 6.3 min on 32 vCPUs (AMD EPYC).", "Our DFT code, DD-RSH-CAM's screened stand-in single point with band energies (68 atoms, 12 k-points, bands at 2 k-points): 6.2 min on 32 vCPUs (AMD EPYC).", "Our DFT code, r²SCAN single point (68 atoms, 18 k-points): 20 s on 16 vCPUs (AMD EPYC).", "Our DFT code, HSE06 single point with band energies (68 atoms, 12 k-points, bands at 2 k-points): 6.1 min on 32 vCPUs (AMD EPYC).", "Our DFT code, r²SCAN single point with band energies (68 atoms, 30 k-points, bands at 4 k-points): 18 s on 16 vCPUs (AMD EPYC).", "Our DFT code, r²SCAN DFPT Γ-point phonons, permittivity and Born charges with their ground state (68 atoms, 18 k-points, further k-points of its own for the field's response): 7.0 min on 16 vCPUs (AMD EPYC).", "pydefect, finite-size charge corrections, 65 runs: 2 to 12 s each on 4 vCPUs, summing to 3.5 min.", "Its runs, timed or not, include those on the perfect crystal, and the semilocal search for the defect's structures."]}}